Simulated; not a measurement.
{"formula": "C11H23N3OS2", "space_group": "P-1", "property": "effective masses", "method": {"name": "r²SCAN+rVV10 without spin–orbit coupling or phonons, as the bare bands' conductivity masses, averaged over each edge's carriers at 300 K", "program": "The DFT code and BoltzTraP2 26.3.1"}, "notes": ["A carrier's mass is the harmonic mean over directions.", "The distance to the next band is the least at one k-point, among the states within 0.1 eV of the edge.", "A density-of-states mass gives the effective density of states at 300 K, and can lie under the conductivity mass where a band isn't parabolic.", "Values are capped at 50 mₑ. A heavier mass is only rough, and the interpolation's noise can make it far too light.", "Coordinates of k are in the reciprocal axes of the conventional cell.", "The remaining notes are on the crystal's structure and ground state.", "In a crystal of molecules, the gap in r²SCAN+rVV10 was typically 35 to 45% narrower than by G₀W₀ in our tests."], "structure": {"cell": {"a": 7.664, "b": 9.414, "c": 9.45, "alpha": 85.45, "beta": 77.4, "gamma": 85.66}, "sites": [["C", "2i", 0.0053, 0.1997, 0.1767], ["C", "2i", 0.1267, 0.6685, 0.7946], ["C", "2i", 0.1819, 0.9149, 0.6076], ["C", "2i", 0.2358, 0.9451, 0.8499], ["C", "2i", 0.243, 0.7549, 0.2402], ["C", "2i", 0.2451, 0.4418, 0.4258], ["C", "2i", 0.2942, 0.4926, 0.2665], ["C", "2i", 0.3259, 0.7899, 0.6], ["C", "2i", 0.349, 0.3514, 0.9122], ["C", "2i", 0.3539, 0.8047, 0.8446], ["C", "2i", 0.4543, 0.3539, 0.7561], ["H", "2i", 0.0101, 0.0207, 0.772], ["H", "2i", 0.0558, 0.1873, 0.061], ["H", "2i", 0.0928, 0.6054, 0.7133], ["H", "2i", 0.0754, 0.8946, 0.5533], ["H", "2i", 0.1163, 0.1997, 0.2316], ["H", "2i", 0.1199, 0.6009, 0.8948], ["H", "2i", 0.1217, 0.282, 0.5361], ["H", "2i", 0.1384, 0.5145, 0.4824], ["H", "2i", 0.1676, 0.9663, 0.9607], ["H", "2i", 0.1793, 0.4903, 0.2165], ["H", "2i", 0.2058, 0.356, 0.9139], ["H", "2i", 0.2364, 0.017, 0.5642], ["H", "2i", 0.3094, 0.7172, 0.5203], ["H", "2i", 0.3116, 0.0367, 0.8009], ["H", "2i", 0.3323, 0.7482, 0.9518], ["H", "2i", 0.3624, 0.4457, 0.4745], ["H", "2i", 0.3762, 0.4439, 0.9651], ["H", "2i", 0.4046, 0.4233, 0.2113], ["H", "2i", 0.3842, 0.2541, 0.9732], ["H", "2i", 0.4115, 0.449, 0.6957], ["H", "2i", 0.4345, 0.2591, 0.7036], ["H", "2i", 0.4608, 0.8284, 0.5678], ["H", "2i", 0.495, 0.8278, 0.8111], ["O", "2i", 0.1887, 0.3008, 0.4361], ["N", "2i", 0.0964, 0.9288, 0.7646], ["N", "2i", 0.311, 0.7111, 0.7419], ["N", "2i", 0.3536, 0.6377, 0.2513], ["S", "2i", 0.0216, 0.7336, 0.2347], ["S", "2i", 0.3201, 0.9214, 0.2276]], "relaxed_in": "r²SCAN+rVV10", "starting_structure": "a measured one from the Crystallography Open Database"}, "values": {"electron_mass_mₑ": 6.1, "electron_masses_by_direction_mₑ": {"at 8° from [11−1]": 2.9, "at 21° from [1−11]": 9.2, "at 16° from [011]": 27}, "electron_density_of_states_mass_mₑ": 7.8, "effective_density_of_conduction_states_at_300_K_per_cm3": 5.4e+20, "conduction_bottom_at": "near k = (0.1, −0.4, 0.26)", "distance_to_the_next_conduction_band_eV": 0.05, "hole_mass_mₑ": "over 50", "hole_masses_by_direction_mₑ": {"at 12° from [1−10]": "over 50", "at 5° from [110]": "over 50", "at 5° from the normal to the ab plane": "over 50"}, "hole_density_of_states_mass_mₑ": 26, "effective_density_of_valence_states_at_300_K_per_cm3": 3.4e+21, "valence_top_at": "zone-boundary point k = (0, 0, 0.5)", "distance_to_the_next_valence_band_eV": 0.0}, "ground_state": {"method": "r²SCAN+rVV10", "program": "dft", "energy_above_hull_meV_per_atom": 150, "magnetic_order": "none"}, "notes_on_the_results": {"notes": ["The conduction band comes within 0.02 eV of its bottom at the zone-boundary point k = (0, 0, 0.5) too.", "Holes, whose edge lies at the zone-boundary point k = (0, 0, 0.5): 77 mₑ at 12° from [1−10], 89 at 5° from [110] and 740 at 5° from the normal to the ab plane, with a harmonic mean of 120. Their density-of-states mass, with all bands and valleys, is 26.4 mₑ. At the edge's own wavevector, the next band lies 0.01 eV lower. Among the states within 0.1 eV of the edge, that vertical distance falls to zero."], "on_the_method": {"known_error": "We have no test on crystals of molecules or on bands as narrow as its electrons' and holes', whose masses depend strongly on the functional, and whose real carriers often hop as small polarons."}}, "run_times": {"this_property": ["r²SCAN+rVV10 single point with band energies, 6 runs (80 atoms, 3×3×3 k-mesh): from 10 s (bands at 1 k-point) to 2.2 min (bands at 320 k-points) on 16 vCPUs, summing to 5.6 min.", "BoltzTraP2, band interpolation and Boltzmann transport (80 atoms, 4 bands, 337 irreducible k-points): 5 s on 4 vCPUs (Intel Xeon).", "Together these used 90 vCPU-minutes."]}}